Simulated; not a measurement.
{"formula": "Ca2HfZrO6", "space_group": "P2_1/c", "property": "point defect", "of": {"defect": "Hf vacancy"}, "method": {"name": "r²SCAN supercell at one k-point, searched from several starting structures in PBEsol, corrected for its size, and set against HSE06's band edges", "program": "VASP 6.6.1, with our DFT code for the band edges and the permittivity, and pydefect 0.10.1 for the correction"}, "notes": ["Charges from +4 to −4 were calculated, in a supercell of 80 atoms whose images lie 11.1 Å apart. There, at one mean-value k-point, away from Γ, VASP relaxed 85 defect structures with PBEsol, and then, with r²SCAN, the best at each charge that the defect held. A relaxation stops, often at its first step in the second functional, once it is predicted to gain under 4 meV more in the first or 8 meV in the second, and that gain is counted. One that runs out of steps may have up to 50 meV left. The size correction (after Kumagai and Oba) uses a static permittivity of 27 to 45 by axis.", "At a charge of −2 or above, the vacancy's holes can bond the anions around it in many ways. So further starting structures brought those anions together, or moved one towards the empty site. The most promising new structures, if any, were also relaxed in r²SCAN, and count where it finds them clearly lower. A still lower one isn't ruled out.", "The remaining notes are on the crystal's structure and ground state.", "The gap in r²SCAN is typically 20 to 30% too narrow, by our tests."], "caution": "Some of these results are doubtful; see the notes after them.", "values": {"host_band_gap_eV": 5.86, "stable_charges": null, "transition_levels": [{"charges": "+4/+3", "above_valence_band_eV": 0.33, "below_conduction_band_eV": 5.53}, {"charges": "+3/+2", "above_valence_band_eV": null, "below_conduction_band_eV": null}, {"charges": "+2/0", "above_valence_band_eV": null, "below_conduction_band_eV": null}, {"charges": "0/-4", "above_valence_band_eV": 1.79, "below_conduction_band_eV": 4.06}], "formation_energy_with_fermi_level_at_valence_band_top_eV": {"+4": 2.42, "+3": 2.75, "+2": null, "+1": 5.74, "0": 7.23, "-1": 9.48, "-2": 11.24, "-4": 14.41}, "formation_energy_with_fermi_level_in_mid_gap_eV": 2.7, "growth_for_these_energies": {"favours_the_defect": "most", "chemical_potentials_from_elements_at_0_K_eV": {"Hf": -9.58}, "in_equilibrium_with": ["O₂ gas at 1000 K and 1 bar", "solid CaHfO₃ from the Materials Project", "solid CaZrO₃ from the Materials Project", "solid Ca₂ZrO₄ (structure by analogy)"]}, "opposite_growth": {"chemical_potentials_from_elements_at_0_K_eV": {"Hf": -0.44}, "in_equilibrium_with": ["solid CaHfO₃ from the Materials Project", "solid CaZrO₃ from the Materials Project", "solid Ca₂ZrO₄ (structure by analogy)", "solid Zr₂O from OQMD"], "adds_to_formation_energy_eV": 9.15}, "unpaired_electrons": {"+4": 2, "+3": 1, "+2": 0, "0": 0, "-4": 0}, "capture_of_a_carrier": {"charge_before": 0, "captures": "electron", "zero_phonon_line_eV": 3.61, "relaxation_energy_eV": 3.22, "mean_phonon_energy_meV": 46, "huang_rhys_factor": 70.4, "classical_barrier_to_nonradiative_capture_eV": 0.01, "emission_peak_if_radiative_eV": null, "emission_width_at_300_K_eV": null}}, "structure": {"cell": {"a": 5.567, "b": 5.753, "c": 9.737, "beta": 124.85}, "sites": [["Ca", "4e", 0.2367, 0.051, 0.7501], ["Hf", "2a", 0, 0, 0], ["Zr", "2d", 0.5, 0, 0.5], ["O", "4e", 0.1407, 0.2016, 0.4436], ["O", "4e", 0.2449, 0.6998, 0.444], ["O", "4e", 0.3549, 0.0401, 0.2489]], "relaxed_in": "r²SCAN", "starting_structure": "a calculated one from the Alexandria database"}, "ground_state": {"method": "r²SCAN", "program": "our DFT code", "energy_above_hull_meV_per_atom": 0, "magnetic_order": "none"}, "notes_on_the_results": {"notes": ["Aligned by the mean electrostatic potential, HSE06's valence-band top lies 0.73 eV below r²SCAN's, and its conduction-band bottom 0.33 eV above r²SCAN's, whose gap is 4.79 eV with the supercell's settings. These values leave out spin–orbit coupling, which narrows the ground state's gap by 0.03 eV. Unless it is said below, a deep level stays put while those edges move, so its depth changes by that edge's shift.", "The level (0/−4) takes more than one electron at once (negative U), and there the charge −1 lies 0.45 eV higher, −2 lies 0.42 eV higher and −3 lies 0.02 eV higher with its hole self-trapped (and its self-interaction taken out).", "At a charge of −4, its 6 nearest O (at first 2.08 Å away) move about 0.2 Å outwards. At a charge of 0, one O atom nearby moves 1.8 Å, into the empty site, and then has 2 O at 1.46 Å. At a charge of +3, with one unpaired electron and 76% of the atoms' spin on two O, one O atom nearby moves 1.7 Å, and then has 2 O at 1.42 to 1.46 Å, while one other O atom moves 1.4 Å, and 5 atoms have between them formed 3 O–O bonds of 1.39 to 1.46 Å. At a charge of +4, with two unpaired electrons and 56% of the atoms' spin on two O, one O atom nearby moves 1.8 Å, and then has 2 O at 1.40 Å, while one other O atom moves 1.1 Å away from the site, and 5 atoms have between them formed 3 O–O bonds of 1.39 to 1.51 Å.", "At a charge of −2 it or the atoms near it can rearrange, but the best such structure that was found misses being stable by 0.42 eV where it comes nearest: one Ca atom nearby moves 1.2 Å towards the site, and then has 4 O at 2.24 to 2.41 Å, and two O have formed a bond of 1.50 Å.", "At a charge of 0 the defect can capture an electron from the conduction-band bottom, which frees 3.61 eV. The atoms then move, by 4.5 amu^½ Å in mass-weighted distance, and give 3.22 eV to phonons, so the emission peaks at 0.39 eV. Of that relaxation, 0.38 eV is the correction for the cell's size, mostly for the ions' polarisation beyond it. The motion and its forces are only those within the cell. By the forces that set off that motion, the phonons' mean energy is 46 meV, and so the Huang–Rhys factor is 70. That makes the band 0.90 eV wide at half its height in the cold, and 1.07 eV at 300 K. The two states' parabolas cross 0.01 eV up, which is the classical barrier to capture without light. Any error in HSE06's gap passes into these energies. This capture is at the level (0/−1), 2.25 eV above the valence-band top and 3.61 eV below the conduction-band bottom. That isn't among the levels above, since the state at a charge of −1 misses being stable by 0.45 eV where it comes nearest. In that state, with one unpaired electron and 75% of the atoms' spin on two O, one O atom nearby moves 1.4 Å towards the site, and then has 1 O at 1.39 Å. Stiff modes rule the phonons' mean energy, so the Huang–Rhys factor is a lower bound. By these energies so much of what the capture frees goes to phonons that it would hardly give light, so its peak and width are only for information. The electron is taken from its band's edge, though by this method it first traps itself in this crystal, by 0.20 eV, which would lower the zero-phonon line by as much. In our tests in GaN, this method's emission peaks were 0.15 to 0.9 eV too low.", "The closed shell at a charge of +2 came out unstable beside a stable open one, from whose structure it wasn't started. So a lower form or spin of it may have been missed, and its energy and levels aren't settled. With the Fermi level at the valence-band top, Zr on Hf's site and a distant vacancy of Zr together cost 1.8 eV less, so there this vacancy may turn into such a pair.", "These numbers aren't settled, and are only for information. The charges that came out stable are +4, +3, 0 and −4. With the Fermi level at the valence-band top, the formation energy came out at 4.75 eV at a charge of +2. Counted from the valence-band top, the runs put the level (+3/0) at 1.50 eV.", "With the Fermi level at the valence-band top, the formation energy is 12.63 eV at a charge of −3. By these runs that charge is never stable.", "O₂ is taken as no richer than at 1000 K and 1 bar, and all else is at 0 K. With the Fermi level less than 2.25 eV below the conduction-band bottom its energy is below zero, so it would form until it had pushed the Fermi level back.", "The size correction reaches 1.7 eV, so the energy at a charge of −4 is less sure. The level (+4/+3) lies inside r²SCAN's own valence band, and would leave the gap if it moved with that edge to HSE06's. By this method, the last hole at a charge of +4 is bound hardly more deeply, if at all, than one that traps itself in the perfect crystal, which gains 0.66 eV with its self-interaction avoided. So it may belong or pass to the host, and that charge may not be stable. Its structure at a charge of +2 isn't described here, and may differ by bonds that are broken or made. Each charge's spin was chosen at a k-point that splits degenerate levels, and in PBEsol unless another came close there, so a higher one may be the true one. Only the nearest neighbours are listed, so longer bonds may be left out. HSE06 often makes so wide a gap too narrow, by a few tenths of an eV or, in the widest, by over 2 eV, so levels may lie further from one edge or both than is given, and one just inside the true gap may be missed. The edges' error also passes into the formation energies of charged states, and of those with a shallow or localised carrier."], "on_the_method": {"known_error": "This sort of defect wasn't checked systematically, but donors' levels deeper than 0.1 eV were 0.4 eV from measured ones on average, and anion vacancies' 0.6 eV; formation energies were 0.5 eV off for Schottky and Frenkel pairs, nearly all in halides, and a like calculation of neutral oxygen vacancies was 0.8 eV off."}}, "run_times": {"this_property": ["Our DFT code, r²SCAN single point (20 atoms, 36 k-points): 16 s on 4 vCPUs (Intel Xeon).", "Our DFT code, HSE06 single point with band energies (20 atoms, 24 k-points, bands at 3 k-points): 71 s on 16 vCPUs (AMD EPYC).", "Our DFT code, r²SCAN single point with band energies (20 atoms, 72 k-points, bands at 4 k-points): 28 s on 4 vCPUs (Intel Xeon).", "Our DFT code, r²SCAN DFPT Γ-point phonons, permittivity and Born charges with their ground state (20 atoms, 36 k-points, further k-points of its own for the field's response): 61 s on 16 vCPUs (AMD EPYC).", "pydefect, finite-size charge corrections, 82 runs: 1 to 4 s each on 4 vCPUs, summing to 3.2 min.", "Its runs, timed or not, include those on the perfect crystal, and any on an element, but not those behind its hull of competing phases."]}}